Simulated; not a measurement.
{"formula": "C14H20N4S", "space_group": "P2_1", "property": "band gap", "method": {"name": "HSE06, without phonons or spin–orbit coupling, but for the values that name the coupling", "program": "dft", "known_error": ""}, "notes": ["HSE06's band edges were sought on its k-mesh, at points where the ground state's bands lie at or near their edges, and where its own levels pointed to a narrower gap. So a place that symmetry doesn't fix is usually taken from those bands, and is only rough.", "Coordinates of k are in the reciprocal axes of the conventional cell."], "values": {"band_gap_eV": 2.84, "gap_type": "indirect", "valence_top_at": "near k = (0.5, 0.38, −0.22)", "conduction_bottom_at": "zone-boundary point k = (0.5, 0, 0)", "least_direct_gap_eV": 2.87, "least_direct_gap_at": "near k = (0.33, 0, 0)", "band_gap_with_spin_orbit_eV": 2.83}, "structure": {"cell": {"a": 8.355, "b": 4.691, "c": 17.418, "beta": 92.07}, "sites": [["C", "2a", 0.0096, -0.0186, 0.3475], ["C", "2a", 0.0683, 0.0995, 0.425], ["C", "2a", 0.081, 0.2748, 0.236], ["C", "2a", 0.1465, 0.6509, 0.9752], ["C", "2a", 0.2387, 0, 0.4453], ["C", "2a", 0.24, 0.2254, 0.8105], ["C", "2a", 0.2583, 0.4359, 0.8718], ["C", "2a", 0.2795, 0.8271, 0.988], ["C", "2a", 0.2811, 0.9677, 0.3027], ["C", "2a", 0.3, 0.1159, 0.5225], ["C", "2a", 0.3472, 0.0803, 0.3798], ["C", "2a", 0.3647, 0.1757, 0.7536], ["C", "2a", 0.3969, 0.6006, 0.8804], ["C", "2a", 0.4066, 0.7995, 0.9395], ["H", "2a", 0.0135, 0.5363, 0.5305], ["H", "2a", 0.008, 0.7476, 0.349], ["H", "2a", 0.0198, 0.1285, 0.8476], ["H", "2a", 0.0457, 0.6651, 0.0127], ["H", "2a", 0.0665, 0.3331, 0.4219], ["H", "2a", 0.1102, 0.5558, 0.6681], ["H", "2a", 0.2239, 0.0489, 0.569], ["H", "2a", 0.2364, 0.7656, 0.4487], ["H", "2a", 0.2802, 0.7341, 0.3025], ["H", "2a", 0.2806, 0.978, 0.0352], ["H", "2a", 0.3018, 0.3493, 0.5219], ["H", "2a", 0.3284, 0.0047, 0.7146], ["H", "2a", 0.3519, 0.0386, 0.2552], ["H", "2a", 0.3573, 0.3135, 0.3767], ["H", "2a", 0.3832, 0.3703, 0.7204], ["H", "2a", 0.422, 0.0425, 0.5363], ["H", "2a", 0.4681, -0.0037, 0.391], ["H", "2a", 0.4797, 0.1208, 0.782], ["H", "2a", 0.4965, 0.5759, 0.8429], ["H", "2a", 0.5133, 0.9296, 0.9471], ["N", "2a", 0.068, 0.8829, 0.7559], ["N", "2a", 0.1062, 0.082, 0.8076], ["N", "2a", 0.1184, 0.0663, 0.288], ["N", "2a", 0.1354, 0.4604, 0.919], ["S", "2a", 0.21, 0.3847, 0.1683]], "relaxed_in": "r²SCAN+rVV10", "starting_structure": "a measured one from the Crystallography Open Database"}, "ground_state": {"method": "r²SCAN+rVV10", "program": "dft", "energy_above_hull_meV_per_atom": 169, "band_gap_eV": 2.18, "magnetic_order": "none"}, "notes_on_the_results": {"notes": ["The gap with spin–orbit coupling is HSE06's, less the 0.01 eV that the coupling takes from the gap in r²SCAN on this structure."]}, "run_times": {"this_property": ["HSE06 single point with band energies (78 atoms, 18 k-points, bands at 10 k-points): 2.5 min on 32 vCPUs (Intel Xeon).", "r²SCAN single point, 2 runs (78 atoms): 15 s (18 k-points) and 74 s (70 k-points) on 16 vCPUs (Intel Xeon).", "r²SCAN single point with band energies, 2 runs (78 atoms, 18 k-points): 25 s (bands at 39 k-points) and 77 s (bands at 54 k-points) on 16 vCPUs.", "r²SCAN+SOC single point with band energies (78 atoms, 18 k-points, with a search for the band edges over many further k-points): 99 s on 16 vCPUs (AMD EPYC).", "Together these used 2.6 vCPU-hours.", "Of these, the runs added for a study of the band edges with spin–orbit coupling (methods run: r²SCAN, r²SCAN+SOC) used 77 vCPU-minutes.", "A calculation may also rest on runs that weren't added for it."]}}